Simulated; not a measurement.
{"material": "Fm-3m Ir(100) on Fd-3m LaMg₂(100)", "family": "joints between two conductors", "design": {"substrate": "LaMg2", "film": "Ir", "fit": 1}, "method": "One abrupt interface between two stoichiometric slabs in vacuum, at 0 K, with the film strained to the substrate. Indices are on the axes of each space group's standard setting. Each crystal was relaxed beforehand in r²SCAN+rVV10 in VASP. The learned potential PET-MAD ranked its faces and endings, and with D3 chose the arrangement, and but for magnetic metals and some other magnets set the film's thinning and inner displacements and each slab's far face, which DFT holds as they are. r²SCAN+rVV10 in our DFT code (PAW, 480 eV, dipole correction) relaxed up to 6 Å on each side of the interface, and the same atoms of each slab alone, for up to three pairs of endings. The values are those of the pair with the highest work of separation less the cost of its two cuts, which is the potential's less what the bare slabs gain in DFT.", "check_against_measurements": {"summary": "The works were compared with published values for 30 pairs. The 6 pairs of solid elements, whose values rest on estimated surface energies, were 0.27 J/m² off (root mean square), but the 24 of a metal on a carbide, nitride or boride, mostly measured as liquid drops and then raised by 28% (the median by which the solid metals' calculated surface energies exceed their liquids' measured surface tensions), were 1.3 J/m² too high on average, and their differences hardly beat predicting none (1.15 against 1.26 J/m²). The work functions of 41 faces, nearly all of elements, were 0.31 eV off, and 0.11 eV too low on average. Works between other compounds, and the distance, are unchecked. About a fifth of the library was added after this comparison: most of its magnets, ordered alloys and semimetals, every crystal of over 24 atoms, and those with Pr, Nd or a noble gas.", "properties": {"work of separation": {"bar": "missed, with an error in a change of 1.18 J/m², against a bar of 0.45 and 1.44 for predicting no change", "least_change_taken_as_resolved": "1.45 J/m²"}, "contact potential": {"bar": "missed, with an error in a change of 0.41 eV, against a bar of 0.30 and 0.82 for predicting no change", "least_change_taken_as_resolved": "0.45 eV"}}}, "warnings": ["Nothing tests how far the two crystals would react in time, or whether this interface could be grown. Other faces, endings or oxygen contents can give very different values."], "caution": "Some of these results are doubtful; see the notes after them.", "substrate": {"formula": "LaMg2", "space_group": "Fd-3m", "lattice_lengths_A": [8.759, 8.759, 8.759], "face": "(100)", "cells_in_the_ending": 1, "outer_planes_before_relaxing": "Mg, La at 1.1 Å, Mg₂ at 2.2 Å (the cut goes through a plane of Mg₂, and leaves it partly filled, with Mg)", "on_the_relaxed_bare_face": "each element's outermost atom lies at a depth of 0.0 Å for Mg and 1.0 Å for La", "bare_work_function_eV": 3.23}, "film": {"formula": "Ir", "space_group": "Fm-3m", "lattice_lengths_A": [3.833, 3.833, 3.833], "face": "(100)", "cells_in_the_ending": 1, "outer_planes_before_relaxing": "Ir, Ir at 1.9 Å", "note": "The lattice lengths are the unstrained crystal's, and the bare levels the strained film's.", "bare_work_function_eV": 5.72}, "fit": "5 cells of Ir(100) on 1 of LaMg₂(100), with [031] along [011], in 38.4 Å² and 53 atoms; the film is strained by +2.2% and +2.2% in the plane and −1.6% along its normal", "values": {"work_of_separation_J_per_m2": 4.51, "shortest_distance_across_A": 2.6, "contact_potential_eV": 2.49}, "standard_errors": {"work_of_separation_J_per_m2": 0.04, "contact_potential_eV": 0.14, "shortest_distance_across_A": 0.01}, "definitions": {"work_of_separation_J_per_m2": "The energy to part the interface into two relaxed slabs, with the film still strained.", "shortest_distance_across_A": "The shortest distance between an atom of the substrate and one of the film.", "contact_potential_eV": "The film's work function less the substrate's, on the bare faces that join.", "standard_errors": "Rough allowances for tied endings, a field in a slab, charge in r²SCAN's bands or a semimetal's gap on the k-mesh. They aren't statistical, and leave out the method's own error."}, "search": ["the learned potential PET-MAD, with D3's dispersion, relaxed 30 placings of 3 pairs of endings, and has a work of separation of 4.37 J/m² for this one", "LaMg₂ ends, before relaxing and in one cell of its face, in Mg, La at 1.1 Å, Mg₂ at 2.2 Å (the cut goes through a plane of Mg₂, and leaves it partly filled, with Mg)"], "other_endings": ["in the same DFT with LaMg₂ ending in La, Mg₂ at 1.1 Å, La at 2.2 Å, which ranks 0.01 J/m² behind: contact potential +2.78 eV and work of separation 4.43 J/m², with a bare work function of 2.94 eV for LaMg₂ and Ir–La nearest across (its joined cell's furthest atom, of La, moved 0.92 Å)", "in the same DFT with LaMg₂ ending in Mg₂, La at 1.1 Å, Mg₂ at 2.2 Å, which ranks 0.36 J/m² behind: contact potential +2.19 eV and work of separation 4.09 J/m², with a bare work function of 3.53 eV for LaMg₂ and Ir–Mg nearest across (its joined cell's furthest atom, of Mg, moved 0.39 Å)", "another pair of endings ties with the first, in this ranking or in the potential's alone, so its values could have come first"], "bonding": "shortest distance across 2.60 Å (Ir–Mg, the film's atom first); contacts within 1.17 times their covalent radii and 0.7 Å of both atoms' shortest: Ir–Mg 31.3 per nm² at 2.60–2.95 Å, Ir–La 10.4 per nm² at 2.79–3.25 Å", "structure": {"cell_A": [[6.193, 0.0, 0.0], [0.0, 6.193, 0.0], [0.0, 0.0, 38.4]], "symbols": "Mg La Mg Mg La Mg Mg La Mg Mg La Mg Mg La Mg Mg La Mg Ir Ir Ir Ir Ir Ir Ir Ir Ir Ir Ir Ir Ir Ir Ir Ir Ir Ir Ir Ir Ir Ir Ir Ir Ir Ir Ir Ir Ir Ir Ir Ir Ir Ir Ir", "substrate_atoms": 18, "positions_from_the_learned_potential_A": [[4.96, 6.19, 6.91], [0.02, 3.09, 7.93], [3.11, 1.54, 8.84], [3.11, 4.65, 8.84], [6.16, 0.0, 9.9], [1.56, 3.1, 11.03], [4.64, 3.1, 11.04], [3.09, 6.19, 12.15], [0.0, 4.65, 13.19], [0.0, 1.55, 13.19], [3.06, 3.09, 14.6], [4.56, 0.07, 15.14], [1.47, 6.12, 15.64], [5.8, 3.03, 16.09], [0.53, 0.92, 18.43], [1.45, 4.34, 18.41], [4.31, 5.23, 18.08], [3.17, 2.03, 18.23], [1.11, 2.59, 31.49], [0.49, 0.74, 29.71], [1.11, 2.6, 27.81], [0.49, 0.74, 25.91], [1.11, 2.6, 24.02], [0.48, 0.73, 22.12], [1.13, 2.6, 20.31], [2.35, 0.12, 31.49], [1.73, 4.45, 29.71], [2.34, 0.12, 27.81], [1.72, 4.45, 25.91], [2.34, 0.12, 24.02], [1.75, 4.47, 22.14], [2.37, 0.1, 20.2], [4.83, 1.35, 31.49], [4.21, 5.69, 29.71], [4.82, 1.36, 27.81], [4.2, 5.69, 25.91], [4.82, 1.36, 24.02], [4.19, 5.71, 22.11], [4.82, 1.36, 20.25], [6.07, 5.07, 31.49], [5.44, 3.21, 29.71], [6.06, 5.07, 27.81], [5.44, 3.21, 25.91], [6.06, 5.07, 24.02], [5.45, 3.21, 22.11], [6.06, 5.08, 20.33], [3.59, 3.83, 31.49], [2.97, 1.97, 29.71], [3.58, 3.83, 27.81], [2.96, 1.98, 25.91], [3.59, 3.84, 24.01], [2.95, 1.94, 22.13], [3.57, 3.81, 20.32]], "relaxed_positions_A": [[4.96, 6.19, 6.91], [0.02, 3.09, 7.93], [3.11, 1.54, 8.84], [3.11, 4.65, 8.84], [6.16, 0.0, 9.9], [1.56, 3.1, 11.03], [4.64, 3.1, 11.04], [3.09, 6.19, 12.15], [0.0, 4.65, 13.19], [0.0, 1.55, 13.19], [3.03, 3.06, 14.63], [4.58, 0.06, 15.16], [1.48, 6.13, 15.66], [5.86, 3.03, 16.15], [0.53, 0.89, 18.5], [1.45, 4.35, 18.48], [4.29, 5.24, 18.09], [3.14, 2.04, 18.31], [1.1, 2.59, 31.54], [0.48, 0.73, 29.76], [1.1, 2.59, 27.86], [0.48, 0.73, 25.96], [1.1, 2.59, 24.08], [0.47, 0.73, 22.18], [1.11, 2.6, 20.38], [2.34, 0.11, 31.54], [1.72, 4.45, 29.76], [2.34, 0.11, 27.86], [1.72, 4.45, 25.96], [2.34, 0.11, 24.08], [1.73, 4.46, 22.19], [2.36, 0.1, 20.3], [4.82, 1.35, 31.54], [4.2, 5.69, 29.76], [4.81, 1.35, 27.86], [4.19, 5.69, 25.96], [4.81, 1.35, 24.07], [4.19, 5.71, 22.17], [4.81, 1.35, 20.33], [6.06, 5.07, 31.54], [5.44, 3.21, 29.76], [6.05, 5.07, 27.86], [5.43, 3.21, 25.96], [6.05, 5.06, 24.07], [5.44, 3.2, 22.17], [6.04, 5.08, 20.39], [3.58, 3.83, 31.54], [2.96, 1.97, 29.76], [3.58, 3.83, 27.86], [2.95, 1.97, 25.96], [3.58, 3.83, 24.07], [2.94, 1.94, 22.18], [3.56, 3.82, 20.37]], "largest_force_eV_per_A": 0.062}, "notes_on_the_results": {"warnings": ["The joined cell has rearranged, moving an atom of Mg in LaMg₂ by 2.8 Å, and another search could end elsewhere.", "In the joined cell, through much of the slab of LaMg₂, some distances between neighbours have changed by about 0.3 Å beyond any strain, so it may no longer have the structure that is named."]}, "run_times": ["structure search with the learned potential PET-MAD and D3 (53 atoms): 109 s on 16 vCPUs (AMD EPYC).", "r²SCAN+rVV10 relaxation of a slab in our DFT code, 7 runs (18 to 53 atoms): 27 to 195 s each on 16 vCPUs (AMD EPYC, Intel Xeon).", "r²SCAN+rVV10 single point of a slab in our DFT code, 7 runs (18 to 53 atoms): 16 to 141 s each on 16 vCPUs (AMD EPYC, Intel Xeon)."]}